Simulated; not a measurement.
{"material": "amorphous As₃₂Ge₁₉S₂₈Te₂₁", "family": "infrared chalcogenide glasses", "design": {"base": "As", "second": "S", "second_percent": 28, "third": "Ge", "third_percent": 19, "fourth": "Te", "fourth_percent": 21}, "nominal_atomic_percent": {"As": 32.0, "Ge": 19.0, "S": 28.0, "Te": 21.0}, "method": "One cell of this glass, which learned potentials quenched from the melt and DFT then relaxed. One cell's values scatter about the glass's. The melts were cooled under a load, which was chosen to bring six trial glasses near their measured densities. So fast a quench leaves more disorder than a real glass has, and the composition may really crystallise or unmix. VASP then calculated the cells in r²SCAN+rVV10 at one k-point, without spin. A cell counts as relaxed if no force is over 0.15 eV/Å. A learned potential proposes how the ions follow a strain or a field, and directions in which it slides are pinned. That can leave one cell's modulus a fifth too high. The moduli are Voigt's averages, an upper bound. Neighbours are counted within 0.4 Å of the sum of their covalent radii but not across four-membered rings, and their means are over the atoms. The mean bond length averages each kind of bond's median. The formation energy is from the elements' crystals and molecules, whose runs had their own cutoff and k-meshes, with no correction. The electrons' responses are plain r²SCAN's. The spectrum is of independent electrons on a finer mesh, with the empty bands raised by HSE06's shift. Tauc's line is fitted where α is 100,000 to 400,000 per cm. The index is at 1550 nm, from that spectrum alone. The index leaves out the defects' absorption, below the Tauc gap or under 0.25 eV in r²SCAN. A nearly gapless cell's index can be a fifth from the others'.", "check_against_measurements": {"summary": "Against measurements on chalcogenide films and glasses, this method's mean error, and its root-mean-square error in a change, were: density 3% low and 4% (32 cases, and 1 with no value); Young's modulus 14% low and 20% (32 cases); index 7% high and 11% (18 cases); dielectric constant κ 4% high and 24% (8 cases, and 2 with no value); Tauc gap 22% low and 29% (27 cases). Over amorphous materials of all sorts, they were 1% high and 2% for 50 bond lengths, and 1% high and 13% for 53 coordination numbers. Between like materials the Tauc gap did no better than predicting no change. There were too few cases to judge dielectric constant κ. No formation energy or thermal conductivity was compared.", "properties": {"density": {"bar": "met", "least_change_taken_as_resolved": "10%"}, "Young's modulus": {"bar": "missed, with an error in a change of 20%, against a bar of 13% and 44% for predicting no change", "least_change_taken_as_resolved": "22%"}, "refractive index": {"bar": "missed, with an error in a change of 11%, against a bar of 3.5% and 22% for predicting no change", "least_change_taken_as_resolved": "13%"}, "mean bond length": {"bar": "missed, with an error in a change of 2.7% among films, against a bar of 2% and 22% for predicting no change", "least_change_taken_as_resolved": "4%"}, "mean coordination number": {"bar": "missed, with an error in a change of 13% (15% among films), against a bar of 10% and 69% for predicting no change", "least_change_taken_as_resolved": "17%"}}, "failed": {"Tauc gap, between like materials": "an error in a change of 29%, against a bar of 9% and 24% for predicting no change"}}, "atoms_in_the_cell": {"As": 32, "Ge": 19, "S": 28, "Te": 21}, "density_g_per_cm3": 4.208, "youngs_modulus_gpa": 19.549, "mean_coordination": 2.7, "mean_bond_length_angstrom": 2.431, "formation_energy_ev_per_atom": -0.057, "static_dielectric_constant": 15.119, "refractive_index": 3.231, "tauc_gap_ev": 0.849, "bulk_modulus_gpa": 15.685, "shear_modulus_gpa": 7.564, "electronic_dielectric_constant": 9.644, "hse06_gap_between_levels_at_gamma_ev": 0.837, "failures": [], "structure_from_the_learned_potential": {"cubic_cell_side_angstrom": 14.199, "positions_angstrom": {"As": [[14.09, 9.395, 3.849], [8.608, 12.936, 3.816], [4.859, 12.558, 13.975], [12.638, 10.337, 5.607], [8.099, 12.858, 6.291], [1.99, 0.818, 12.621], [13.968, 3.718, 1.658], [1.827, 5.206, 9.312], [9.557, 7.089, 5.715], [6.402, 11.845, 3.365], [13.842, 9.398, 0.36], [2.547, 10.091, 5.71], [12.996, 0.037, 0.722], [1.928, 8.709, 7.743], [8.322, 4.682, 14.06], [2.438, 11.791, 10.186], [2.125, 2.838, 1.291], [2.582, 4.631, 4.25], [2.628, 2.209, 3.583], [3.329, 13.45, 1.482], [0.087, 11.138, 2.058], [5.45, 3.913, 1.666], [3.199, 4.982, 1.819], [6.83, 11.692, 0.946], [6.609, 6.014, 1.006], [1.054, 9.85, 12.564], [10.305, 13.607, 7.192], [1.26, 7.642, 1.063], [6.925, 4.062, 12.13], [8.09, 6.193, 2.977], [9.225, 0.471, 9.137], [5.244, 2.904, 13.569]], "Ge": [[7.759, 8.614, 10.717], [10.374, 2.471, 2.294], [3.556, 12.835, 8.277], [13.413, 1.554, 2.687], [6.28, 6.161, 4.657], [1.07, 11.936, 6.537], [5.593, 8.042, 7.622], [4.645, 4.352, 7.118], [9.812, 11.258, 9.855], [9.696, 6.21, 12.721], [4.07, 2.344, 9.272], [10.754, 5.106, 7.621], [2.584, 2.803, 11.269], [13.965, 6.262, 8.534], [10.029, 3.12, 10.575], [0.381, 7.633, 11.657], [10.353, 9.413, 2.819], [7.431, 0.887, 3.808], [9.977, 9.76, 13.149]], "S": [[0.815, 0.99, 4.145], [10.589, 7.341, 7.705], [11.155, 1.284, 10.016], [8.329, 9.866, 8.95], [0.288, 7.538, 6.743], [9.266, 6.971, 10.688], [10.219, 4.944, 5.464], [10.682, 7.798, 13.947], [12.814, 4.423, 7.986], [5.738, 3.824, 9.005], [11.214, 11.818, 8.221], [13.007, 7.614, 10.049], [7.402, 6.561, 6.637], [10.588, 10.646, 4.736], [3.882, 6.427, 7.24], [11.569, 1.553, 3.958], [7.809, 9.785, 12.636], [11.212, 10.376, 11.372], [2.277, 6.935, 10.682], [0.667, 3.624, 10.469], [8.243, 2.259, 11.649], [8.203, 2.727, 2.819], [3.076, 2.741, 7.272], [13.431, 12.481, 5.442], [9.163, 3.983, 8.674], [8.71, 13.033, 10.593], [5.678, 4.0, 5.158], [2.054, 13.865, 6.963]], "Te": [[4.878, 14.056, 3.559], [6.926, 14.125, 0.019], [11.578, 4.552, 12.022], [12.296, 7.629, 3.116], [3.12, 8.692, 13.678], [0.823, 13.797, 10.61], [5.263, 0.057, 9.597], [10.561, 0.851, 0.237], [7.789, 8.809, 2.938], [0.035, 4.953, 3.98], [14.178, 6.008, 13.637], [13.762, 1.768, 13.095], [11.073, 4.87, 1.802], [5.425, 7.763, 10.348], [4.528, 7.838, 3.873], [10.549, 11.292, 0.97], [3.632, 4.743, 12.61], [0.405, 10.717, 8.881], [2.693, 11.185, 2.615], [4.746, 11.093, 6.782], [7.192, 1.156, 6.354]]}}, "structure_relaxed_by_dft": {"cubic_cell_side_angstrom": 14.264, "positions_angstrom": {"As": [[14.176, 9.417, 3.893], [8.479, 12.932, 3.958], [4.828, 12.741, 14.088], [12.712, 10.393, 5.648], [7.97, 12.935, 6.437], [2.046, 0.756, 12.662], [14.16, 3.739, 1.62], [1.784, 5.258, 9.31], [9.621, 7.082, 5.715], [6.289, 11.909, 3.365], [13.871, 9.392, 0.38], [2.481, 10.177, 5.534], [13.128, 14.262, 0.722], [1.886, 8.77, 7.582], [8.368, 4.723, 14.146], [2.407, 11.725, 10.136], [2.238, 2.883, 1.224], [2.687, 4.746, 4.201], [2.773, 2.284, 3.534], [3.252, 13.591, 1.525], [0.096, 11.143, 2.102], [5.492, 4.05, 1.639], [3.229, 5.095, 1.772], [6.842, 11.849, 0.956], [6.657, 6.142, 0.966], [1.152, 9.848, 12.728], [10.24, 13.646, 7.259], [1.128, 7.546, 1.114], [6.981, 4.16, 12.192], [8.094, 6.305, 2.981], [9.185, 0.458, 9.232], [5.27, 3.017, 13.609]], "Ge": [[7.852, 8.649, 10.81], [10.474, 2.495, 2.338], [3.525, 12.84, 8.265], [13.582, 1.579, 2.651], [6.303, 6.174, 4.684], [1.062, 12.077, 6.444], [5.716, 8.08, 7.685], [4.72, 4.349, 7.193], [9.897, 11.325, 9.97], [9.782, 6.247, 12.85], [4.052, 2.284, 9.288], [10.755, 5.133, 7.696], [2.575, 2.769, 11.275], [13.97, 6.299, 8.553], [10.025, 3.181, 10.635], [0.366, 7.703, 11.673], [10.406, 9.398, 2.884], [7.449, 0.899, 3.907], [10.018, 9.819, 13.272]], "S": [[0.984, 1.016, 4.089], [10.618, 7.375, 7.727], [11.129, 1.328, 10.023], [8.408, 9.935, 9.052], [0.227, 7.51, 6.696], [9.424, 7.062, 10.814], [10.302, 4.935, 5.513], [10.688, 7.858, 14.117], [12.805, 4.432, 8.111], [5.771, 3.724, 9.071], [11.274, 11.944, 8.32], [13.054, 7.713, 10.035], [7.489, 6.532, 6.634], [10.619, 10.544, 4.881], [3.997, 6.44, 7.297], [11.738, 1.61, 3.967], [7.848, 9.838, 12.724], [11.289, 10.458, 11.521], [2.256, 7.003, 10.649], [0.661, 3.65, 10.509], [8.278, 2.313, 11.779], [8.259, 2.667, 2.785], [3.11, 2.766, 7.282], [13.437, 12.567, 5.377], [9.119, 4.076, 8.765], [8.767, 13.089, 10.727], [5.725, 4.019, 5.194], [2.063, 13.982, 6.993]], "Te": [[4.83, 14.152, 3.642], [6.872, 0.05, 0.089], [11.649, 4.585, 12.046], [12.421, 7.605, 3.127], [3.092, 8.469, 13.841], [0.777, 13.693, 10.776], [5.266, 14.243, 9.547], [10.697, 0.878, 0.278], [7.782, 8.915, 3.084], [0.111, 4.965, 3.973], [14.192, 5.997, 13.613], [13.898, 1.728, 13.157], [11.163, 4.88, 1.809], [5.579, 7.653, 10.381], [4.509, 7.865, 3.962], [10.56, 11.334, 1.058], [3.588, 4.74, 12.612], [0.388, 10.75, 8.75], [2.759, 11.15, 2.216], [4.678, 11.103, 6.728], [7.366, 1.261, 6.462]]}}, "run_times": ["melt and quench on a learned NEP in LAMMPS, and an anneal on PET-MAD-S 1.6, 6 runs (100 atoms): 968 to 1,275 s each on 4 vCPUs (AMD EPYC).", "r²SCAN+rVV10 relaxation in VASP, 6 runs (100 atoms): 389 to 1,503 s each on 16 vCPUs (AMD EPYC).", "r²SCAN response to a field in VASP, 3 runs (100 atoms): 2,309 to 3,172 s each on 16 vCPUs (AMD EPYC).", "r²SCAN+rVV10 force constants in VASP, 3 runs (100 atoms): 605 to 731 s each on 16 vCPUs (AMD EPYC).", "r²SCAN+rVV10 elastic constants in VASP, 6 runs (100 atoms): 812 to 1,307 s each on 16 vCPUs (AMD EPYC).", "HSE06 levels in VASP, 4 runs (100 atoms): 148 to 1,420 s each on 16 vCPUs (AMD EPYC).", "r²SCAN optical spectrum in VASP, 4 runs (100 atoms): 679 to 999 s each on 16 vCPUs (AMD EPYC).", "r²SCAN response to a field in VASP, with no result: 104 s on 16 vCPUs (AMD EPYC)."]}